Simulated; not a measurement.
{"formula": "YRhCu4", "space_group": "Cmmm", "property": "relaxed structure and formation energy", "method": {"name": "r²SCAN", "program": "dft", "known_error": "On alloys and other crystals with few anions or none in our tests, it missed measured formation enthalpies by 0.05 eV per atom and volumes by 1.5% on average. Its competing phases and elements may have used one too. Put on one zero, their energies agreed within 0.13 meV per atom in nine of ten, but about one magnetic run in fifty ended in another state."}, "notes": ["A learned potential took the relaxation's first steps, and DFT finished it. No distortion of lower symmetry was looked for, except any that an order of spins or orbitals brings, so the crystal may be unstable against one.", "The hull is built from a list of measured and predicted phases of these elements, in the same method. Most of those were relaxed by a learned potential and then loosely by DFT, which in a few left the potential's cell as it was.", "In our tests the cohesive energies of 22 transition metals missed by 0.4 eV per atom on average, and a compound carries its elements' errors in proportion.", "The states at the Fermi level are averaged over about 0.1 eV.", "A label such as Cu1 counts that element's sites, in the structure's order.", "The formation energy is relative to hcp Y (ferromagnetic in r²SCAN, unlike the real metal; the moments lower it by about 40 meV per atom), fcc Rh and fcc Cu."], "caution": "Some of these results are doubtful; see the notes after them.", "values": {"formation_energy_eV_per_atom": -0.317, "energy_above_hull_meV_per_atom": 0, "cohesive_energy_eV_per_atom": 4.51, "band_gap_eV": 0.0, "states_at_fermi_level_per_eV_per_atom": 0.32, "unenhanced_sommerfeld_coefficient_mJ_per_K2_per_mol_of_atoms": 0.77, "density_g_per_cm3": 8.33, "volume_Å3_per_atom": 14.81, "magnetic_order": "none", "dimensions_of_bonding": 3, "is_polar": false, "nearest_neighbours_Å": {"Cu–Cu": 2.42, "Rh–Cu": 2.57, "Y–Cu": 2.91}, "neighbours": {"Y": "14 Cu (4 at 2.91, 2 at 2.98 and 8 at 3.28 Å) and 4 Rh at 3.14 Å", "Rh": "8 Cu (4 at 2.57 and 4 at 2.60 Å) and 4 Y at 3.14 Å [distorted icosahedron]", "Cu1": "6 Cu (2 at 2.42 and 4 at 2.43 Å), 2 Rh at 2.60 Å and 4 Y at 3.28 Å [icosahedron]", "Cu2": "6 Cu (4 at 2.43 and 2 at 2.78 Å), 2 Rh at 2.57 Å and 3 Y (2 at 2.91 and 1 at 2.98 Å)"}, "shortest_distances_of_other_pairs_Å": {"Y–Y": 3.99, "Rh–Rh": 3.99}, "lowest_mixture_of_other_formulas": [{"formula": "Cu", "share_of_atoms": 0.667}, {"formula": "YRh", "space_group": "Pm-3m", "share_of_atoms": 0.333, "formation_energy_eV_per_atom": -0.874, "structure_is_from": "the Materials Project"}], "energy_above_that_mixture_meV_per_atom": -25}, "structure": {"cell": {"a": 4.844, "b": 9.186, "c": 3.994}, "sites": [["Y", "2a", 0, 0, 0], ["Rh", "2c", 0.5, 0, 0.5], ["Cu", "4f", 0.25, 0.25, 0.5], ["Cu", "4i", 0, 0.3246, 0]], "relaxed_in": "r²SCAN", "before_relaxation": {"source": "a guess, made by putting other elements into another crystal's structure, and relaxing or resizing it with learned potentials", "space_group": "Cmmm", "cell": {"a": 4.859, "b": 9.172, "c": 3.999}, "sites": [["Y", "2a", 0, 0, 0], ["Rh", "2c", 0.5, 0, 0.5], ["Cu", "4f", 0.25, 0.25, 0.5], ["Cu", "4i", 0, 0.3237, 0]]}}, "notes_on_the_results": {"notes": ["Learned potentials relaxed some other structures of this formula and put them higher, and DFT didn't calculate them, so one may still be lower. The nearest is in space group F-43m, and is estimated to lie about 50 meV per atom higher.", "The relaxed crystal is itself among the listed phases, one built by analogy with a form of LaNi₄Rh.", "No lower state came from starting with parallel or opposed spins."]}, "run_times": {"relaxation_and_ground_state": ["The learned potential PET-MAD, first guess at the structure, which DFT may not use (6 atoms): 13 s on 4 vCPUs (AMD EPYC).", "r²SCAN single point, 10 runs: from 8 s (6 atoms, 360 k-points, light settings) to 28 s (12 atoms, 180 k-points, spin-polarised, light settings) on 4 vCPUs (AMD EPYC), summing to 2.4 min.", "r²SCAN single point, 2 runs (12 atoms, 192 k-points, spin-polarised, light settings): 14 s each on 16 vCPUs (AMD EPYC).", "r²SCAN relaxation (6 atoms, 420 k-points, 5 steps): 27 s on 4 vCPUs (AMD EPYC).", "r²SCAN relaxation (6 atoms, 960 k-points, 4 steps): 11 s on 16 vCPUs (AMD EPYC).", "r²SCAN single point with band energies (6 atoms, 504 k-points, bands at 393 k-points): 13 s on 16 vCPUs (AMD EPYC).", "Together these used 26 vCPU-minutes."]}}